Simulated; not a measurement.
{"material": "amorphous SiO₂/largely crystalline HfO₂ with an oxide layer of 75% Ti and 25% Dy", "family": "dipole layers between amorphous silica and largely crystalline hafnia", "design": {"dopant": "Dy", "codopant": "Ti", "share": 75}, "added_cations_1e14_per_cm2": {"Dy": 1.81, "Ti": 5.44}, "method": "Learned potentials made this structure. NEP89 quenched the two films, and PET-MAD relaxed them, and then, with every mass set to 25 u, melted the middle of the stack at 5000 K, held it at 3200 K for 4.5 ps, cooled it to 1400 K in 9 ps and then to 100 K, and relaxed it. r²SCAN in our DFT code at 500 eV (PAW, Γ point, dipole correction) then relaxed it for up to 12 steps, towards 0.12 eV/Å. Atoms tagged 0 stayed where the potentials put them, and those tagged 2 moved as one body. The undoped stacks' and crystalline oxides' values were calculated beforehand in our DFT code, with the same PAW files. A threshold shift is the vacuum step of a blank, which is the same stack with a layer of HfO₂, less this stack's. The learned potential is poor for open 4f shells, so it melted Y in place of Dy, and only the DFT relaxation tells the two apart. There Dy is trivalent, with its 4f electrons held in the core, so their levels are left out of the gap.", "check_against_measurements": "This method missed its check: for six elements, differences between mean shifts were 0.32 V off, where 0.25 was allowed and predicting no change gives 0.44. That supports a large change's direction, and not its size. The other quantities are unchecked. Measured with Dy alone, in other stacks: about −0.25 V from a 1 nm cap, of which an unknown share reached the interface (Van Elshocht et al., Journal of Vacuum Science and Technology B 27, 209, 2009). Measured with Ti alone, in other stacks: about +0.25 V for 1 nm of its oxide (Maeng et al., Applied Physics Letters 96, 082905, 2010).", "limits": "There is no silicon channel, gate metal or fixed charge, and the layer was put at the interface by hand. The potentials have no explicit long-range electrostatics. PET-MAD's energies favour large dipoles more than r²SCAN's do, so it probably exaggerates differences between layers. The slab's free faces can set its gap. The melt's height is fixed by an assumed volume for each oxide, which the added thickness mostly repeats.", "note": "This is one small glass. Its step scatters from glass to glass by 0.6 to 1.2 V, depending on the layer, so only the mean of many is a prediction. A state's shares are as our DFT code divides it among the atoms, and another division would give other shares.", "caution": "Some of these results are doubtful; see the notes after them.", "zero_of_the_shifts": "The blank only adds HfO₂ to HfO₂, which should shift nothing, yet its vacuum step lies 0.26 ± 0.05 V from that of the stack with no layer, for an unknown cause. So the zero of these shifts is unsure by about that much, and those from the blank were mostly more negative than the measured ones. This layer's mean shift is negative from the blank and positive from the stack with no layer, so the calculation doesn't show which way it moves a threshold.", "threshold_shift_of_all_cells_V": {"mean": -0.011, "standard_error": 0.064, "cells": 127, "mean_from_the_stack_with_no_layer": 0.257}, "r2SCAN": {"vacuum_step_hafnia_less_silica_eV": -2.051, "slab_gap_eV": 2.842, "highest_filled_state_shares": {"O": 0.95, "Si": 0.04, "Hf": 0.0, "Ti": 0.0, "Dy": 0.01}, "lowest_empty_state_shares": {"O": 0.19, "Si": 0.0, "Hf": 0.02, "Ti": 0.78, "Dy": 0.0}, "threshold_shift_V": 0.19, "largest_force_left_eV_per_angstrom": 0.053, "dopants": {"Dy": {"effective_coordination_number": 3.48, "oxygen_bond_angstrom": 2.153, "share_of_its_oxygens_on_Si": 0.71, "share_of_its_oxygens_on_Hf": 0.14}, "Ti": {"effective_coordination_number": 4.56, "oxygen_bond_angstrom": 1.893, "share_of_its_oxygens_on_Si": 0.22, "share_of_its_oxygens_on_Hf": 0.61}}, "Si_O_Si_bridges": 43, "oxygens_on_one_Si": 10, "O_O_bonds": 0}, "structure_from_the_learned_potentials": {"cell_angstrom": [10.5, 10.5, 29.0], "elements": "O O O O Si O Si O O O O O Si O O Si Si Si O Si Si O O O Si O Si O O Si O O O Si O O O O O Si Si O O Si O O O O O Si Si O O O O O O Si Si O Si O O O Si Si O O Si O O Si O Hf Hf O O O O O O O O O O O O Hf O O Hf Hf O O O Hf Hf O O Hf O Hf Hf O Hf Hf Hf Hf O O Hf O Hf O O O O O O O O O O Hf O O O O Hf Hf Hf Hf O O O O Hf O Hf O O Hf O O O O Ti O O O Dy Ti O O O O Ti Ti Ti O Ti O Dy O O O O", "tags": "01001111001000010100011011110001001000001110110010001011111100011010110121211222221112211222122211121112112111222212111121112122211212222221211111111111111111111111111", "positions_angstrom": [[7.958, 3.794, 7.761], [6.238, 8.416, 10.069], [5.118, 6.359, 5.46], [9.864, 5.05, 6.21], [2.936, 9.669, 9.742], [0.957, 2.892, 10.006], [0.256, 2.53, 13.669], [8.672, 0.217, 12.522], [9.252, 0.925, 7.912], [0.346, 1.408, 5.779], [9.748, 1.844, 14.83], [6.62, 9.999, 7.774], [1.799, 3.466, 8.723], [5.679, 4.941, 7.549], [5.818, 0.955, 5.602], [0.723, 8.027, 12.111], [1.825, 1.175, 6.456], [6.997, 7.516, 11.193], [1.164, 7.209, 6.667], [4.845, 2.131, 6.152], [5.746, 4.946, 5.917], [5.988, 3.809, 9.789], [6.122, 0.818, 12.168], [1.703, 10.051, 6.462], [0.887, 1.402, 10.719], [6.242, 6.293, 11.864], [8.595, 9.213, 13.115], [5.109, 2.879, 13.466], [5.318, 7.782, 7.79], [0.31, 5.913, 7.241], [3.46, 8.271, 6.116], [10.146, 3.96, 13.277], [8.858, 8.914, 8.941], [5.643, 9.071, 8.724], [3.343, 3.776, 9.061], [2.117, 8.838, 8.541], [7.311, 4.863, 5.452], [4.976, 3.59, 5.4], [1.847, 2.175, 7.744], [2.095, 8.552, 6.942], [9.522, 7.55, 9.548], [1.344, 9.527, 12.494], [7.716, 0.646, 10.103], [9.296, 1.217, 6.282], [7.311, 8.553, 12.398], [4.259, 2.365, 11.042], [4.357, 10.012, 9.041], [9.771, 6.56, 8.267], [0.307, 7.842, 10.501], [6.4, 3.652, 8.233], [5.002, 7.804, 6.19], [8.697, 2.614, 5.706], [3.413, 8.928, 11.206], [8.28, 0.032, 5.733], [10.241, 0.406, 10.176], [7.932, 2.736, 11.872], [3.573, 0.658, 12.803], [8.969, 0.06, 9.247], [7.638, 1.17, 11.67], [3.942, 4.984, 11.234], [6.719, 10.214, 6.137], [3.318, 1.574, 5.879], [5.481, 2.404, 7.662], [0.632, 1.704, 12.288], [2.953, 9.673, 12.679], [8.514, 4.124, 6.264], [2.209, 0.522, 10.249], [6.064, 8.851, 5.512], [4.778, 1.683, 12.393], [8.387, 6.844, 10.537], [1.253, 4.799, 7.974], [4.393, 3.797, 10.3], [6.237, 2.364, 21.776], [8.832, 9.47, 19.472], [7.702, 2.362, 23.169], [10.158, 3.934, 19.882], [9.584, 7.64, 19.896], [0.984, 5.865, 21.779], [0.985, 9.369, 21.776], [0.987, 2.368, 21.786], [8.96, 9.378, 21.578], [3.748, 7.618, 23.535], [7.602, 0.697, 19.642], [7.673, 4.138, 19.796], [4.245, 5.812, 18.269], [6.554, 4.11, 23.598], [3.711, 9.379, 21.579], [0.802, 0.54, 17.988], [9.965, 2.18, 17.698], [3.747, 4.116, 23.546], [5.124, 7.613, 22.069], [7.707, 5.861, 23.168], [0.774, 5.857, 18.808], [1.31, 7.617, 23.588], [8.963, 2.365, 21.587], [5.118, 0.615, 22.068], [6.146, 4.186, 18.482], [1.778, 6.922, 12.53], [7.149, 2.821, 15.218], [10.368, 0.618, 22.071], [4.893, 0.585, 19.954], [5.659, 7.59, 17.94], [3.566, 9.396, 19.52], [6.56, 7.612, 23.594], [2.669, 5.948, 19.608], [6.214, 0.678, 18.18], [7.707, 9.366, 23.165], [3.544, 2.329, 19.465], [10.187, 0.604, 19.852], [4.711, 9.62, 17.734], [2.457, 5.865, 23.165], [6.234, 9.364, 21.779], [2.455, 2.366, 23.173], [8.994, 4.116, 23.542], [2.283, 3.89, 19.262], [1.303, 0.614, 23.597], [1.967, 9.75, 16.816], [5.029, 7.896, 19.871], [2.32, 7.883, 19.562], [6.02, 4.999, 16.547], [8.994, 0.614, 23.543], [7.176, 6.192, 18.429], [4.876, 3.938, 20.013], [9.102, 5.729, 19.322], [6.551, 0.615, 23.594], [2.338, 0.57, 19.35], [3.745, 0.618, 23.542], [1.306, 4.118, 23.6], [10.372, 7.617, 22.066], [8.77, 2.421, 19.456], [3.777, 5.58, 16.2], [10.371, 4.114, 22.074], [3.906, 0.65, 15.596], [8.961, 5.867, 21.582], [8.999, 7.618, 23.535], [3.714, 5.862, 21.582], [2.456, 9.369, 23.163], [3.712, 2.37, 21.587], [5.119, 4.111, 22.073], [9.206, 7.263, 16.383], [6.235, 5.86, 21.783], [0.74, 4.088, 17.792], [7.224, 9.004, 18.31], [4.931, 2.32, 18.039], [1.994, 2.177, 17.29], [4.589, 5.583, 14.351], [8.392, 1.942, 16.104], [7.384, 2.554, 17.869], [4.065, 7.6, 16.441], [9.225, 4.838, 17.38], [3.966, 6.585, 12.496], [8.306, 8.846, 16.409], [1.937, 4.952, 16.472], [9.777, 8.117, 12.856], [1.715, 2.522, 14.464], [9.743, 9.713, 17.66], [3.477, 9.39, 15.945], [2.975, 2.204, 15.695], [7.887, 5.978, 16.221], [8.485, 9.341, 14.711], [5.793, 4.022, 14.739], [3.451, 8.86, 14.012], [8.348, 4.708, 12.478], [7.501, 0.388, 16.543], [6.817, 7.635, 16.188], [7.564, 5.28, 14.521], [4.203, 3.536, 15.816]]}, "structure_after_r2SCAN": {"cell_angstrom": [10.5, 10.5, 29.0], "elements": "O O O O Si O Si O O O O O Si O O Si Si Si O Si Si O O O Si O Si O O Si O O O Si O O O O O Si Si O O Si O O O O O Si Si O O O O O O Si Si O Si O O O Si Si O O Si O O Si O Hf Hf O O O O O O O O O O O O Hf O O Hf Hf O O O Hf Hf O O Hf O Hf Hf O Hf Hf Hf Hf O O Hf O Hf O O O O O O O O O O Hf O O O O Hf Hf Hf Hf O O O O Hf O Hf O O Hf O O O O Ti O O O Dy Ti O O O O Ti Ti Ti O Ti O Dy O O O O", "tags": "01001111001000010100011011110001001000001110110010001011111100011010110121211222221112211222122211121112112111222212111121112122211212222221211111111111111111111111111", "positions_angstrom": [[7.958, 3.794, 7.761], [6.24, 8.438, 10.07], [5.118, 6.359, 5.46], [9.864, 5.05, 6.21], [2.928, 9.663, 9.71], [0.954, 2.878, 9.996], [0.057, 2.376, 13.608], [8.631, 0.019, 12.381], [9.252, 0.925, 7.912], [0.346, 1.408, 5.779], [9.472, 1.631, 14.641], [6.62, 9.999, 7.774], [1.799, 3.466, 8.723], [5.679, 4.941, 7.549], [5.818, 0.955, 5.602], [0.686, 7.924, 12.048], [1.825, 1.175, 6.456], [6.937, 7.429, 11.127], [1.164, 7.209, 6.667], [4.845, 2.131, 6.152], [5.746, 4.946, 5.917], [5.992, 3.799, 9.792], [6.081, 0.625, 12.132], [1.703, 10.051, 6.462], [0.854, 1.372, 10.672], [6.119, 6.188, 11.664], [8.557, 9.047, 13.033], [4.998, 2.769, 13.21], [5.318, 7.782, 7.79], [0.31, 5.913, 7.241], [3.46, 8.271, 6.116], [9.995, 3.846, 13.276], [8.858, 8.914, 8.941], [5.643, 9.071, 8.724], [3.35, 3.775, 9.022], [2.117, 8.838, 8.541], [7.311, 4.863, 5.452], [4.976, 3.59, 5.4], [1.847, 2.175, 7.744], [2.095, 8.552, 6.942], [9.488, 7.537, 9.527], [1.288, 9.422, 12.444], [7.653, 0.59, 10.026], [9.296, 1.217, 6.282], [7.245, 8.34, 12.431], [4.328, 2.118, 10.801], [4.357, 10.012, 9.041], [9.771, 6.56, 8.267], [0.288, 7.802, 10.447], [6.4, 3.652, 8.233], [5.002, 7.804, 6.19], [8.697, 2.614, 5.706], [3.36, 8.843, 11.124], [8.28, 0.032, 5.733], [10.209, 0.384, 10.141], [7.874, 2.566, 11.828], [3.51, 0.544, 12.701], [8.944, 0.041, 9.215], [7.578, 1.008, 11.608], [3.871, 4.683, 11.328], [6.719, 10.214, 6.137], [3.318, 1.574, 5.879], [5.481, 2.404, 7.662], [0.544, 1.636, 12.231], [2.896, 9.559, 12.586], [8.514, 4.124, 6.264], [2.176, 0.493, 10.228], [6.064, 8.851, 5.512], [4.732, 1.505, 12.224], [8.346, 6.807, 10.482], [1.253, 4.799, 7.974], [4.391, 3.648, 10.26], [5.834, 2.03, 21.486], [8.46, 9.156, 19.213], [7.299, 2.027, 22.878], [9.775, 3.61, 19.606], [9.222, 7.324, 19.632], [0.581, 5.53, 21.489], [0.581, 9.034, 21.486], [0.584, 2.033, 21.495], [8.557, 9.043, 21.288], [3.345, 7.284, 23.245], [7.231, 0.382, 19.367], [7.288, 3.83, 19.513], [3.904, 5.437, 17.975], [6.151, 3.776, 23.308], [3.308, 9.044, 21.289], [0.452, 0.225, 17.766], [9.614, 1.857, 17.447], [3.343, 3.782, 23.255], [4.721, 7.278, 21.779], [7.304, 5.527, 22.877], [0.396, 5.543, 18.535], [0.906, 7.283, 23.298], [8.559, 2.031, 21.296], [4.715, 0.28, 21.778], [5.772, 3.868, 18.203], [1.724, 6.798, 12.438], [6.871, 2.576, 15.031], [9.965, 0.283, 21.78], [4.507, 0.266, 19.663], [5.344, 7.263, 17.66], [3.188, 9.06, 19.231], [6.156, 7.278, 23.304], [2.318, 5.637, 19.324], [5.839, 0.378, 17.909], [7.304, 9.032, 22.874], [3.128, 2.004, 19.166], [9.808, 0.29, 19.596], [4.389, 9.3, 17.476], [2.053, 5.53, 22.874], [5.831, 9.029, 21.489], [2.052, 2.031, 22.883], [8.591, 3.782, 23.252], [1.895, 3.608, 19.086], [0.9, 0.28, 23.307], [1.675, 9.472, 16.626], [4.634, 7.538, 19.578], [1.931, 7.564, 19.291], [5.766, 4.784, 16.308], [8.59, 0.28, 23.253], [6.866, 5.914, 18.18], [4.5, 3.583, 19.721], [8.746, 5.425, 19.061], [6.148, 0.28, 23.304], [1.946, 0.211, 19.156], [3.342, 0.283, 23.251], [0.903, 3.784, 23.31], [9.968, 7.283, 21.776], [8.381, 2.105, 19.183], [3.404, 5.3, 15.933], [9.967, 3.78, 21.784], [3.659, 0.404, 15.475], [8.558, 5.533, 21.292], [8.596, 7.284, 23.245], [3.311, 5.528, 21.292], [2.052, 9.035, 22.873], [3.308, 2.035, 21.297], [4.716, 3.776, 21.783], [8.898, 6.982, 16.204], [5.832, 5.526, 21.493], [0.386, 3.765, 17.565], [6.867, 8.685, 18.077], [4.515, 1.994, 17.725], [1.715, 1.895, 17.236], [4.361, 5.407, 14.154], [8.057, 1.632, 15.862], [6.994, 2.234, 17.618], [3.722, 7.303, 16.24], [8.865, 4.515, 17.106], [3.902, 6.466, 12.32], [7.985, 8.576, 16.203], [1.603, 4.618, 16.256], [9.743, 7.966, 12.792], [1.462, 2.272, 14.487], [9.398, 9.409, 17.428], [3.216, 9.13, 15.779], [2.774, 1.962, 15.653], [7.617, 5.69, 16.023], [8.467, 9.216, 14.621], [5.584, 3.899, 14.493], [3.392, 8.692, 13.873], [8.251, 4.55, 12.32], [7.108, 0.075, 16.295], [6.52, 7.381, 15.919], [7.298, 5.024, 14.282], [3.965, 3.33, 15.559]]}, "notes_on_the_results": {"known_limit": "Where our DFT code holds a lanthanide's 4f shell in the core, it uses pslibrary's PAW files with an added f projector. That projector was set by agreement with VASP, so a repeat in VASP isn't wholly independent. "}, "run_times": ["melt and quench of 2 cells with the learned potential PET-MAD, 64 runs (167 atoms): 2,048 to 5,146 s each on 4 vCPUs (AMD EPYC, Intel Xeon).", "r²SCAN relaxation in our DFT code, 127 runs (167 atoms): 100 to 1,174 s each on 16 vCPUs (AMD EPYC, Intel Xeon).", "HSE06 single point in our DFT code, 4 runs (167 atoms): 507 to 1,115 s each on 16 vCPUs (AMD EPYC, Intel Xeon)."]}